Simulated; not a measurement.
{"material": "amorphous P₀.₈Mg₀.₂O₂.₂ on monolayer MoS₂", "family": "amorphous insulators on monolayer channels", "design": {"channel": "MoS2", "host": "P", "guest": "Mg", "share": 0.2, "nitrogen": 0}, "what": "one cell of amorphous P₀.₈Mg₀.₂O₂.₂", "formula": "Mg7O77P28", "method": "Quenched from the melt with the learned potential PET-MAD, which also gave the vibrations, and relaxed with its cell in r²SCAN (our DFT code). The gap with vibrations is from one snapshot, so its difference from the gap at rest is noisy. A gap is at Γ. It passes over one filled level for every 20 anions, and up to as many empty ones that are spread over fewer than ten atoms. The optical permittivity is from r²SCAN in VASP.", "check_against_measurements": {"summary": "This method failed its check, against 20 barriers for holes by photoemission on MoS₂ and WS₂ of one or more layers. A change of insulator was 1.31 eV off (root mean square), where 0.5 was allowed and predicting no change gives 1.28. The values were 1.0 eV off, and the worst, one each of TiO₂ and ZnO, 2.5 eV. Three changes of channel on silica were 0.95 eV off, against 0.57. Six conduction edges by internal photoemission were from 0.4 eV too low to 1.4 eV too high. These figures are from before hydrogen was tethered to the anions in the melt. The channel's gap, which the barrier for electrons subtracts, is unchecked, as are the density, the permittivity and the bonds.", "properties": {}}, "caveats": ["By our own rule, a cell is partly crystallised if its cations' strongest Bragg peak is over half a perfect crystal's. Glassy ones have 0.15 to 0.4 of it, and some lie between.", "The hybrid's gaps of these glasses can miss those of real films by about 2 eV either way. Silica's is 9.9 eV against a measured 8.9 (Afanas'ev and Stesmans, 2000)."], "quench_ps": 14.7, "partly_crystallised": false, "density_g_cm3": 1.888, "optical_permittivity_zz": 1.921, "gap_ev": {"r2scan": 5.45, "hse06": 6.577, "dielectric_dependent_pbe0": 10.263, "dielectric_dependent_pbe0_with_vibrations": 9.602}, "cations": {"Mg": {"anions_around": 5.0, "median_bond_angstrom": 2.035}, "P": {"anions_around": 4.0, "median_bond_angstrom": 1.569}}, "largest_force_left_ev_angstrom": 0.032, "structure_from_learned_potential": {"lattice_angstrom": [[12.607, 0.0, 0.0], [0.0, 12.607, 0.0], [0.0, 0.0, 12.607]], "sites_fractional": [["O", 0.174, 0.7681, 0.1592], ["Mg", 0.3353, 0.8424, 0.4264], ["O", 0.5577, 0.2995, 0.7809], ["P", 0.5135, 0.5131, 0.2587], ["O", 0.4907, 0.5844, 0.5675], ["O", 0.6146, 0.7047, 0.9718], ["O", 0.4836, 0.7846, 0.0941], ["P", 0.5816, 0.8228, 0.4907], ["O", 0.4921, 0.5383, 0.3805], ["O", 0.3136, 0.5684, 0.6549], ["P", 0.783, 0.7205, 0.1735], ["O", 0.8952, 0.9313, 0.3761], ["O", 0.32, 0.1214, 0.5929], ["O", 0.7546, 0.4747, 0.1052], ["O", 0.1553, 0.1511, 0.4958], ["O", 0.3316, 0.0588, 0.2076], ["O", 0.9872, 0.4843, 0.461], ["O", 0.5732, 0.971, 0.1957], ["O", 0.3401, 0.6583, 0.1447], ["P", 0.9148, 0.8249, 0.3281], ["O", 0.2577, 0.1923, 0.9417], ["O", 0.1739, 0.5653, 0.1477], ["O", 0.3428, 0.7128, 0.5161], ["P", 0.5673, 0.5905, 0.4687], ["O", 0.119, 0.4538, 0.6114], ["P", 0.2761, 0.1013, 0.4717], ["O", 0.8407, 0.8212, 0.2246], ["O", 0.7094, 0.3088, 0.2039], ["O", 0.5366, 0.867, 0.7796], ["O", 0.7419, 0.8034, 0.8494], ["O", 0.6096, 0.9048, 0.9934], ["P", 0.4346, 0.7211, 0.1906], ["P", 0.5438, 0.7682, 0.7186], ["P", 0.0503, 0.5142, 0.1662], ["O", 0.7635, 0.6431, 0.2596], ["O", 0.2275, 0.9749, 0.0518], ["P", 0.6001, 0.8026, 0.0482], ["P", 0.0913, 0.2431, 0.4435], ["O", 0.4351, 0.4467, 0.208], ["Mg", 0.898, 0.5716, 0.3561], ["Mg", 0.7632, 0.9974, 0.4131], ["O", 0.4316, 0.7217, 0.6952], ["O", 0.5741, 0.0995, 0.8326], ["O", 0.6597, 0.1734, 0.6631], ["O", 0.1434, 0.1267, 0.1665], ["O", 0.1992, 0.7881, 0.3604], ["Mg", 0.662, 0.946, 0.8465], ["O", 0.013, 0.292, 0.5308], ["O", 0.3908, 0.204, 0.7526], ["P", 0.7407, 0.4351, 0.2148], ["Mg", 0.04, 0.2497, 0.1932], ["O", 0.728, 0.2287, 0.8371], ["O", 0.521, 0.6319, 0.2105], ["O", 0.3653, 0.3223, 0.5911], ["P", 0.2198, 0.6658, 0.0973], ["P", 0.2057, 0.0284, 0.1515], ["O", 0.68, 0.8739, 0.4532], ["P", 0.7511, 0.0804, 0.6441], ["P", 0.8226, 0.1423, 0.84], ["O", 0.7587, 0.5995, 0.8809], ["P", 0.6223, 0.192, 0.7807], ["O", 0.511, 0.1573, 0.221], ["O", 0.3576, 0.2433, 0.1192], ["O", 0.2096, 0.2655, 0.6947], ["O", 0.0068, 0.5884, 0.2492], ["O", 0.6059, 0.6763, 0.7764], ["O", 0.6699, 0.5422, 0.4856], ["O", 0.0253, 0.8317, 0.2646], ["O", 0.4801, 0.8815, 0.485], ["O", 0.9107, 0.7285, 0.3946], ["P", 0.3833, 0.6457, 0.6029], ["P", 0.3131, 0.2324, 0.6486], ["O", 0.9162, 0.2059, 0.8836], ["O", 0.6294, 0.4733, 0.2629], ["O", 0.073, 0.4033, 0.2039], ["O", 0.4294, 0.1026, 0.0362], ["O", 0.3284, 0.1694, 0.3939], ["P", 0.3577, 0.2033, 0.9957], ["O", 0.6711, 0.7822, 0.1465], ["P", 0.4098, 0.1342, 0.1581], ["Mg", 0.8543, 0.5435, 0.0014], ["O", 0.5685, 0.7105, 0.4311], ["P", 0.9071, 0.2967, 0.9778], ["O", 0.711, 0.9817, 0.6928], ["P", 0.6954, 0.6971, 0.8692], ["O", 0.0001, 0.2764, 0.0443], ["O", 0.9967, 0.5243, 0.0601], ["O", 0.7896, 0.0447, 0.8945], ["O", 0.4434, 0.2725, 0.9345], ["P", 0.1472, 0.8279, 0.2643], ["O", 0.6042, 0.7794, 0.61], ["O", 0.8463, 0.1273, 0.7181], ["P", 0.4343, 0.3028, 0.8118], ["O", 0.7864, 0.0883, 0.5337], ["O", 0.2198, 0.6829, 0.9842], ["O", 0.878, 0.3977, 0.9274], ["O", 0.831, 0.6898, 0.0708], ["O", 0.3807, 0.4039, 0.7948], ["O", 0.8764, 0.1907, 0.2107], ["O", 0.0423, 0.209, 0.3439], ["Mg", 0.2606, 0.426, 0.6705], ["O", 0.6922, 0.127, 0.1401], ["O", 0.1522, 0.3546, 0.4376], ["P", 0.063, 0.414, 0.5158], ["O", 0.4095, 0.7884, 0.282], ["O", 0.8231, 0.4422, 0.2978], ["O", 0.6686, 0.0913, 0.3328], ["P", 0.7783, 0.2179, 0.1545], ["O", 0.269, 0.9839, 0.4616], ["O", 0.1783, 0.9471, 0.2461], ["P", 0.6158, 0.0729, 0.2291], ["O", 0.7993, 0.251, 0.0361]]}, "structure_after_r2scan": {"lattice_angstrom": [[12.414, 0.391, -0.001], [0.391, 12.241, 0.038], [-0.001, 0.038, 13.148]], "sites_fractional": [["O", 0.1583, 0.7648, 0.1661], ["Mg", 0.3331, 0.8406, 0.4266], ["O", 0.5416, 0.3044, 0.7842], ["P", 0.5254, 0.514, 0.2686], ["O", 0.4938, 0.5756, 0.5692], ["O", 0.6082, 0.7031, 0.975], ["O", 0.4827, 0.7888, 0.1018], ["P", 0.5811, 0.8201, 0.5058], ["O", 0.501, 0.539, 0.3851], ["O", 0.3109, 0.5686, 0.6515], ["P", 0.7939, 0.7242, 0.1588], ["O", 0.8623, 0.9445, 0.3486], ["O", 0.3106, 0.1161, 0.6001], ["O", 0.7585, 0.473, 0.106], ["O", 0.1531, 0.1627, 0.4948], ["O", 0.344, 0.0669, 0.2084], ["O", 0.9835, 0.5108, 0.4504], ["O", 0.5755, 0.9744, 0.2029], ["O", 0.3415, 0.6663, 0.1595], ["P", 0.9122, 0.8404, 0.3079], ["O", 0.2489, 0.1822, 0.9432], ["O", 0.186, 0.5613, 0.1324], ["O", 0.3426, 0.7107, 0.5149], ["P", 0.5738, 0.5809, 0.4759], ["O", 0.105, 0.4661, 0.602], ["P", 0.2742, 0.0987, 0.481], ["O", 0.8599, 0.8236, 0.1976], ["O", 0.7207, 0.3052, 0.204], ["O", 0.5231, 0.8698, 0.7775], ["O", 0.7323, 0.7974, 0.8531], ["O", 0.5947, 0.9097, 0.9915], ["P", 0.4375, 0.7291, 0.198], ["P", 0.5359, 0.7666, 0.7216], ["P", 0.0633, 0.5103, 0.1506], ["O", 0.777, 0.6501, 0.2462], ["O", 0.2562, 0.9595, 0.065], ["P", 0.5951, 0.8057, 0.0473], ["P", 0.0913, 0.2566, 0.4348], ["O", 0.4509, 0.4444, 0.2207], ["Mg", 0.9065, 0.5802, 0.3329], ["Mg", 0.7445, 0.0043, 0.4259], ["O", 0.4264, 0.7199, 0.6912], ["O", 0.5674, 0.1017, 0.8355], ["O", 0.6531, 0.1757, 0.6729], ["O", 0.1499, 0.1176, 0.1623], ["O", 0.1989, 0.7775, 0.358], ["Mg", 0.6496, 0.9446, 0.8474], ["O", 0.0037, 0.3102, 0.5121], ["O", 0.3788, 0.2019, 0.755], ["P", 0.7539, 0.4324, 0.2121], ["Mg", 0.0469, 0.2449, 0.1871], ["O", 0.7215, 0.2276, 0.8404], ["O", 0.5276, 0.6353, 0.22], ["O", 0.3499, 0.3207, 0.5973], ["P", 0.2257, 0.6725, 0.1009], ["P", 0.2258, 0.0207, 0.1559], ["O", 0.678, 0.875, 0.4737], ["P", 0.7462, 0.0746, 0.6537], ["P", 0.8181, 0.1315, 0.843], ["O", 0.7536, 0.5876, 0.8855], ["P", 0.615, 0.1947, 0.7856], ["O", 0.5152, 0.1729, 0.2065], ["O", 0.3487, 0.2499, 0.1085], ["O", 0.1924, 0.2675, 0.6962], ["O", 0.0152, 0.5887, 0.2287], ["O", 0.5971, 0.6714, 0.7848], ["O", 0.6767, 0.5214, 0.4919], ["O", 0.0302, 0.8725, 0.2715], ["O", 0.4739, 0.879, 0.4964], ["O", 0.9196, 0.7405, 0.3713], ["P", 0.3824, 0.6431, 0.6016], ["P", 0.299, 0.2306, 0.6533], ["O", 0.9139, 0.1884, 0.8869], ["O", 0.647, 0.4778, 0.2704], ["O", 0.0919, 0.3961, 0.1884], ["O", 0.4323, 0.1019, 0.0358], ["O", 0.3372, 0.1592, 0.4089], ["P", 0.3491, 0.2009, 0.9925], ["O", 0.6767, 0.7883, 0.136], ["P", 0.4139, 0.142, 0.1506], ["Mg", 0.8579, 0.5347, 0.999], ["O", 0.579, 0.7058, 0.4457], ["P", 0.9078, 0.2805, 0.9783], ["O", 0.7058, 0.9748, 0.6992], ["P", 0.687, 0.6906, 0.8738], ["O", 0.0044, 0.2584, 0.0405], ["O", 0.0078, 0.518, 0.0489], ["O", 0.7837, 0.033, 0.8943], ["O", 0.4276, 0.2731, 0.93], ["P", 0.1503, 0.8309, 0.2674], ["O", 0.6032, 0.7724, 0.6202], ["O", 0.8427, 0.1169, 0.7256], ["P", 0.4154, 0.3037, 0.8122], ["O", 0.7807, 0.083, 0.5472], ["O", 0.2343, 0.702, 0.995], ["O", 0.875, 0.386, 0.9304], ["O", 0.8358, 0.686, 0.0593], ["O", 0.3543, 0.408, 0.7961], ["O", 0.8923, 0.1783, 0.2045], ["O", 0.0532, 0.2198, 0.3365], ["Mg", 0.2429, 0.433, 0.6708], ["O", 0.7045, 0.1172, 0.15], ["O", 0.151, 0.3688, 0.4335], ["P", 0.0562, 0.4318, 0.5056], ["O", 0.4128, 0.8007, 0.2851], ["O", 0.8449, 0.4366, 0.2839], ["O", 0.6573, 0.1022, 0.3356], ["P", 0.7892, 0.2078, 0.1545], ["O", 0.2585, 0.9797, 0.4716], ["O", 0.2067, 0.9407, 0.2505], ["P", 0.6175, 0.0779, 0.2324], ["O", 0.8016, 0.2373, 0.0386]]}, "run_times": ["r²SCAN and HSE06 on the channel in our DFT code, 2 runs (3 to 12 atoms): 8 to 30 s each on 16 vCPUs (AMD EPYC, Intel Xeon).", "melt, quench and vibrations of the glass with PET-MAD, 6 runs (112 atoms): 2,535 to 2,893 s each on 4 vCPUs (AMD EPYC).", "r²SCAN relaxation of the glass in our DFT code, with no result: 626 s on 16 vCPUs (AMD EPYC).", "r²SCAN relaxation of the glass in our DFT code, 5 runs (112 atoms): 201 to 725 s each on 16 vCPUs (AMD EPYC).", "levels of the glass in our DFT code, once with HSE06 and twice with dielectric-dependent PBE0, 5 runs (112 atoms): 288 to 422 s each on 16 vCPUs (AMD EPYC).", "melt and quench of the film with PET-MAD, 16 runs (140 atoms): 1,125 to 2,765 s each on 4 vCPUs (AMD EPYC, Intel Xeon).", "relaxation of the sheet on the film with PET-MAD and D3, 16 runs (176 atoms): 482 to 892 s each on 4 vCPUs (AMD EPYC).", "r²SCAN+rVV10 relaxation of the stack in our DFT code, 16 runs (176 atoms): 70 to 193 s each on 16 vCPUs (AMD EPYC, Intel Xeon)."]}